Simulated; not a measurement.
{"formula": "YCo2GeC", "space_group": "Cmcm", "property": "relaxed structure and formation energy", "method": {"name": "r²SCAN", "program": "dft", "known_error": "On magnetic metals in our tests, it missed measured formation enthalpies by 0.08 eV per atom and volumes by 2% on average. Its competing phases and elements may have used any of our builds. Put on one zero, their energies agreed within 0.13 meV per atom in nine of ten, but about one magnetic run in fifty ended in another state."}, "notes": ["A learned potential took the relaxation's first steps, and DFT finished it. No distortion of lower symmetry was looked for, except any that an order of spins or orbitals brings, so the crystal may be unstable against one.", "The hull is built from a list of measured and predicted phases of these elements, in the same method. Most of those were relaxed by a learned potential and then loosely by DFT, which in a few left the potential's cell as it was.", "In our tests the cohesive energies of 22 transition metals missed by 0.4 eV per atom on average, and a compound carries its elements' errors in proportion.", "The states at the Fermi level are averaged over about 0.1 eV.", "Our list of phases has no other structure of this formula, so none was compared.", "r²SCAN puts the magnetic metals Cr, Fe and Co too low in energy beside many of their compounds, so one that has been made can seem unstable, most of all where that element is among its competing phases. In our tests, the formation energies of CoSb, Co₂P, Zr₂Co, HfCo₂, FeGe, FeSi and Cr₃Si lay about 0.1 to 0.2 eV per atom above measured ones, but those of Pt's alloys with Cr or Fe (CrPt₃, FePt, FePt₃ and Fe₃Pt) lay about as far below."], "caution": "Some of these results are doubtful; see the notes after them.", "values": {"formation_energy_eV_per_atom": -0.446, "energy_above_hull_meV_per_atom": 0, "cohesive_energy_eV_per_atom": 5.46, "band_gap_eV": 0.0, "states_at_fermi_level_per_eV_per_atom": 0.32, "unenhanced_sommerfeld_coefficient_mJ_per_K2_per_mol_of_atoms": 0.75, "density_g_per_cm3": 7.17, "volume_Å3_per_atom": 13.49, "magnetic_order": "antiferromagnetic", "kind_of_order_is_decided_in_this_method": true, "net_moment_μB_per_formula_unit": 0.0, "dimensions_of_bonding": 3, "is_polar": false, "nearest_neighbours_Å": {"Co–C": 1.74, "Co–Ge": 2.39, "Y–C": 2.59}, "neighbours": {"Y": "4 C at 2.59 Å, 3 Ge (1 at 2.96 and 2 at 2.99 Å), 10 Co (4 at 3.03, 4 at 3.20 and 2 at 3.33 Å) and 2 Y at 3.56 Å", "Co": "1 C at 1.74 Å, 3 Ge (1 at 2.39 and 2 at 2.40 Å), 3 Co (1 at 2.63 and 2 at 2.78 Å) and 4 Y (2 at 3.03 and 2 at 3.20 Å)", "Ge": "6 Co (2 at 2.39 and 4 at 2.40 Å) and 3 Y (1 at 2.96 and 2 at 2.99 Å)", "C": "2 Co at 1.74 Å (180° apart) and 4 Y at 2.59 Å [CCo₂Y₄ octahedron, angles 87 to 93°]"}, "shortest_distances_of_other_pairs_Å": {"Ge–Ge": 3.75}, "lowest_mixture_of_other_formulas": [{"formula": "Y2Co2Ge2C", "space_group": "C2/m", "share_of_atoms": 0.7, "formation_energy_eV_per_atom": -0.625, "structure_is_from": "OQMD"}, {"formula": "Co", "share_of_atoms": 0.2}, {"formula": "C", "share_of_atoms": 0.1}], "energy_above_that_mixture_meV_per_atom": -9}, "structure": {"cell": {"a": 3.754, "b": 10.574, "c": 6.797}, "sites": [["Y", "4c", 0, 0.4492, 0.25], ["Co", "8f", 0, 0.1603, 0.0564], ["Ge", "4c", 0, 0.729, 0.25], ["C", "4a", 0, 0, 0]], "relaxed_in": "r²SCAN", "before_relaxation": {"source": "a calculated one from the Alexandria database", "space_group": "Cmcm", "cell": {"a": 3.767, "b": 10.656, "c": 6.861}, "sites": [["Y", "4c", 0, 0.4504, 0.25], ["Co", "8f", 0, 0.1603, 0.0562], ["Ge", "4c", 0, 0.7293, 0.25], ["C", "4a", 0, 0, 0]]}}, "notes_on_the_results": {"notes": ["Through its 4 C, Y shares edges with 4 Y, and corners with 4 Y (Y–C–Y 180°). That count leaves out Co and Ge.", "The formation energy is relative to hcp Y (ferromagnetic in r²SCAN, unlike the real metal; the moments lower that metal by about 40 meV per Y atom), ferromagnetic fcc Co (lower in r²SCAN than its usual form), diamond Ge and graphite.", "The relaxed crystal is itself among the listed phases, one from Alexandria.", "DFT often gives a metal weak moments that the real one lacks, so this one's may not be real."]}, "run_times": {"relaxation_and_ground_state": ["The learned potential PET-OMat, first guess at the structure, which DFT may not use (10 atoms): 9 s on 4 vCPUs (Intel Xeon).", "r²SCAN single point, 9 runs (10 atoms): from 10 s (240 k-points, light settings) to 39 s (750 k-points) on 4 vCPUs, summing to 3.4 min.", "r²SCAN single point, 12 runs (spin-polarised): from 9 s (10 atoms, 240 k-points, light settings) to 49 s (20 atoms, 400 k-points) on 16 vCPUs (AMD EPYC), summing to 4.8 min.", "r²SCAN relaxation, 5 runs: from 9 s (10 atoms, 300 k-points, 6 steps) to 50 s (20 atoms, 400 k-points, spin-polarised, 4 steps) on 16 vCPUs (AMD EPYC), summing to 2.0 min.", "r²SCAN single point with band energies (20 atoms, 400 k-points, bands at 170 k-points, spin-polarised): 70 s on 16 vCPUs (AMD EPYC).", "Together these used 2.4 vCPU-hours."]}}